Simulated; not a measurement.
{"material": "amorphous Si₉₃Sr₇ oxynitride with 90% N", "family": "silicate glasses and oxynitrides", "design": {"base": "Si", "second": "Sr", "second_percent": 7, "third": null, "third_percent": 0, "fourth": null, "fourth_percent": 0, "nitrogen": 90}, "nominal_atomic_percent": {"N": 51.39, "O": 5.71, "Si": 39.9, "Sr": 3.0}, "method": "The learned potential PET-MAD-S 1.6 cooled 6 melts of about 99 atoms (starting temperature 3600 to 4100 K) at 80 to 90 K/ps, with its pressure corrected to DFT's, to 45% of their starting temperature, and then to 300 K in a few ps. r²SCAN+rVV10 then relaxed each glass's atoms and volume at 0 K. Springs kept the hot anions from pairing. So fast a quench leaves more disorder than a real glass has, and the composition may really crystallise or unmix. VASP then calculated the cells in r²SCAN+rVV10 at one k-point, without spin. A cell counts as relaxed if no force is over 0.15 eV/Å. A learned potential proposes how the ions follow a strain or a field, and directions in which it slides are pinned. That can leave one cell's modulus a fifth too high. The moduli are Voigt's averages, an upper bound. Neighbours are counted within 1.32 times the cation's usual distance to its three nearest anions, and their means are over the cations. The mean bond length averages each kind of bond's median. The formation energy is from the elements' crystals and molecules, whose runs had their own cutoff and k-meshes, with no correction. The electrons' responses are plain r²SCAN's. The spectrum is of independent electrons on a finer mesh, with the empty bands raised by HSE06's shift. Tauc's line is fitted where α is 30,000 to 200,000 per cm, and no gap is given where it ends well below the cells' lowest transitions. The index is at 633 nm, from ε∞ in a finite field, with that spectrum's dispersion.", "check_against_measurements": {"summary": "Against measurements on dense films and bulk glasses of oxides and oxynitrides, this method's mean error, and its root-mean-square error in a change, were: density 1% low and 5% (45 cases); Young's modulus 18% low and 21% (29 cases); index 1% high and 3% (34 cases); dielectric constant κ 3% low and 37% (76 cases); Tauc gap 13% low and 23% (31 cases, and 1 with no value). Over amorphous materials of all sorts, they were 1% high and 2% for 50 bond lengths, and 1% high and 13% for 53 coordination numbers. No formation energy or thermal conductivity was compared.", "properties": {"density": {"bar": "met", "least_change_taken_as_resolved": "12%"}, "Young's modulus": {"bar": "missed, with an error in a change of 21% (23% among films), against a bar of 11% and 64% for predicting no change", "least_change_taken_as_resolved": "26%"}, "refractive index": {"bar": "missed, with an error in a change of 4.1% among films, against a bar of 3.5% and 19% for predicting no change", "least_change_taken_as_resolved": "7%"}, "dielectric constant κ": {"bar": "missed, with an error in a change of 37% (45% among films), against a bar of 15% and 90% for predicting no change", "least_change_taken_as_resolved": "45%"}, "Tauc gap": {"bar": "missed, with an error in a change of 23%, against a bar of 9% and 39% for predicting no change", "least_change_taken_as_resolved": "26%"}, "mean bond length": {"bar": "missed, with an error in a change of 2.7% among films, against a bar of 2% and 22% for predicting no change", "least_change_taken_as_resolved": "4%"}, "mean coordination number": {"bar": "missed, with an error in a change of 13% (15% among films), against a bar of 10% and 69% for predicting no change", "least_change_taken_as_resolved": "17%"}}}, "density_g_per_cm3": {"mean": 3.169, "standard_error": 0.014, "cells": 6}, "youngs_modulus_gpa": {"mean": 221.105, "standard_error": 4.238, "cells": 6}, "refractive_index": {"mean": 1.99, "standard_error": 0.006, "cells": 4}, "static_dielectric_constant": {"mean": 8.873, "standard_error": 0.251, "cells": 4}, "tauc_gap_ev": {"mean": 4.617, "standard_error": 0.194, "cells": 4}, "mean_coordination": {"mean": 4.283, "standard_error": 0.02, "cells": 6}, "mean_bond_length_angstrom": {"mean": 1.864, "standard_error": 0.004, "cells": 6}, "formation_energy_ev_per_atom": {"mean": -1.284, "standard_error": 0.013, "cells": 6}, "reuss_lower_bound_on_youngs_modulus_gpa": 215.001, "neighbours": {"N": {"Si": {"number": 2.918, "median_distance_angstrom": 1.742}, "Sr": {"number": 0.365, "median_distance_angstrom": 2.796}}, "O": {"Si": {"number": 2.0, "median_distance_angstrom": 1.666}, "Sr": {"number": 0.647, "median_distance_angstrom": 2.667}}, "Si": {"N": {"number": 3.758, "median_distance_angstrom": 1.742}, "O": {"number": 0.288, "median_distance_angstrom": 1.666}}, "Sr": {"N": {"number": 6.167, "median_distance_angstrom": 2.796}, "O": {"number": 1.222, "median_distance_angstrom": 2.667}}}, "spectrum": {"note": "Near and below the gap it includes the defect states that so fast a quench leaves.", "photon_energy_ev": [3.6, 4.1, 4.6, 5.1, 5.6, 6.1, 6.6, 7.1, 7.6], "epsilon_2": [0.001, 0.008, 0.061, 0.219, 0.406, 0.843, 1.454, 2.061, 2.74]}, "notes_on_the_results": {"remarks": ["HSE06's highest filled and lowest empty levels at Γ, which may be a defect's, lie 3.63, 3.49, 4.57, 4.36 eV apart in the cells. It puts the six levels on each side of the gap 0.91 eV further apart, on average, than r²SCAN does.", "Tauc's line is fitted to the cells' mean r²SCAN spectrum of independent electrons, raised by that much, where α is 30,000 to 200,000 cm⁻¹. α first reaches 10,000 cm⁻¹ at 4.80 eV and 100,000 cm⁻¹ at 6.05 eV.", "The cells' own indices are 1.983, 1.986, 1.982, 2.009, and those cells' mean density is 3.173 g/cm³."]}, "run_times": ["melt and quench on the learned potential PET-MAD-S 1.6 (with VASP's single points, to correct its pressure), 6 runs (98 to 100 atoms): 5,324 to 6,811 s each on 4 vCPUs (AMD EPYC, Intel Xeon).", "r²SCAN+rVV10 relaxation in VASP, 6 runs (98 to 100 atoms): 162 to 477 s each on 16 vCPUs (AMD EPYC, Intel Xeon).", "r²SCAN response to a field in VASP, 4 runs (98 to 100 atoms): 480 to 808 s each on 16 vCPUs (AMD EPYC, Intel Xeon).", "r²SCAN+rVV10 force constants in VASP, 4 runs (98 to 100 atoms): 355 to 902 s each on 16 vCPUs (AMD EPYC, Intel Xeon).", "r²SCAN+rVV10 elastic constants in VASP, 6 runs (98 to 100 atoms): 506 to 709 s each on 16 vCPUs (AMD EPYC, Intel Xeon).", "HSE06 levels in VASP, 4 runs (98 to 100 atoms): 111 to 177 s each on 16 vCPUs (AMD EPYC, Intel Xeon).", "r²SCAN optical spectrum in VASP, 4 runs (98 to 100 atoms): 295 to 484 s each on 16 vCPUs (AMD EPYC, Intel Xeon)."]}